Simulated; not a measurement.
{"title": "Be dissolved in Ta₂N", "series": ["Be in conducting nitrides, between the sites", "Be in conducting nitrides, on a metal's site", "Be in conducting nitrides, on a non-metal's site", "Guests in Ta₂N, between the sites", "Guests in Ta₂N, on the N site", "Guests in Ta₂N, on the Ta site"], "method": "Plane-wave PAW DFT in our DFT code, in a neutral periodic cell of the ideal crystal, of fixed size, at 0 K, with no zero-point energy or spin–orbit coupling. The learned potential PET-OMat-S 1.0 proposed starting structures, and gives none of the values. r²SCAN relaxed them with quicker settings: a 2×2×2 k-mesh, a smearing of 0.2 eV, coarser grids, larger cores for a host's late metals, and plane waves that fade out around 390 eV. r²SCAN's energies are single points at those structures, on a 6×6×6 mesh (interpolated from a coarser one) with that cutoff at 510 eV and a search for lower electronic and magnetic states, and are extrapolated from a smearing of 0.1 eV to none. PBEsol, RPBE and optB86b-vdW gave single points on the coarse mesh, with spin only where r²SCAN has moments and with those structures stretched to each one's own lattice, and take r²SCAN's correction for the mesh. Tantalum has 13 valence electrons.", "definitions": "A solution energy is that of putting one guest atom in the crystal, and is positive where that costs energy. The guest comes from hexagonal close-packed Be. A removed host atom goes to a reservoir at either of two limits. Each is where the host meets that pure element (body-centred cubic Ta; N₂ gas) or, if that comes first, where the other element's vacancies cost nothing. Each method has its own limits, which are named as in r²SCAN. These are outer bounds, which ignore antisites, the host's other compounds and any that the guest would form. A relaxation volume is by how much the defect would swell the crystal at a fixed shape (which the bulk modulus also assumes), from the cell's pressure. The strain energy is roughly what that swelling would take off the solution energy, and hasn't been taken off. A route's highest saddle includes the making of any vacancy, and so is its activation energy in equilibrium, along its easiest direction. Routes and sites that aren't listed aren't compared, and may be lower.", "known_errors": "These solution energies haven't been checked against measurements. Interstitials' barriers in compounds haven't been checked against measurements. In compounds, activation energies were on average 51% off the measured ones, and 9 of 10 were too high. That misses our mark for the values. In tests, a final mesh 1.6 times as dense moved 9 solution energies by 0.03 eV on average (0.9% of their size, and 0.06 eV at most). Cells of twice the size moved 15 solution energies by 0.05 eV on average (1.4% of their size, and 0.19 eV at most). VASP in our DFT code's place moved 9 solution energies by 0.01 eV on average (0.3% of their size, and 0.03 eV at most).", "host": {"name": "Ta₂N", "structure": "ε-Fe₂N type, a hexagonal metal with half its octahedral holes filled", "space_group": "P-31m (162)", "r²SCAN lattice constants, Å": [5.29, 5.29, 4.931], "r²SCAN bulk modulus, GPa": 298, "supercell": "108 sites, at least 11.67 Å from their images", "formation energy, eV per atom": {"r²SCAN": -1.03, "PBEsol": -1.06, "RPBE": -0.78, "optB86b-vdW": -1.03}, "r²SCAN mean Bader charges, e": {"Ta": 0.93, "N": -1.86}, "r²SCAN chemical potentials, in eV from the pure elements'": {"Ta-rich": {"Ta": 0.0, "N": -3.09}, "N-rich": {"Ta": -1.54, "N": 0.0}}}, "sites": {"on the Ta site": {"solution energy, eV": {"against pure Ta": {"r²SCAN": 2.3, "PBEsol": 2.3, "RPBE": 2.06, "optB86b-vdW": 2.25}, "Ta-rich": {"r²SCAN": 2.3, "PBEsol": 2.3, "RPBE": 2.06, "optB86b-vdW": 2.25}, "N-rich": {"r²SCAN": 0.75, "PBEsol": 0.72, "RPBE": 0.88, "optB86b-vdW": 0.7}}, "agreement": "r²SCAN, PBEsol, RPBE and optB86b-vdW put its value against pure Ta from 2.06 to 2.30 eV, a spread of 10% of r²SCAN's value.", "in r²SCAN": {"guest's nearest atoms' distances, Å": {"N": [1.77]}, "guest's Bader charge, e": 1.02, "guest's Bader volume, Å³": 5.6, "guest's moment, μB": 0.0, "relaxation volume, Å³": -3.1, "those distances in the perfect crystal, Å": {"N": [2.14, 2.16, 2.16]}, "guest's distance from the site, Å": 0.58, "largest move of a host atom, Å": 0.08, "strain energy of the fixed cell, eV": 0.01, "atoms around the guest (x y z from it, Å)": "N -0.50 -1.07 -1.31; N -0.51 2.00 -1.38; N 2.19 0.45 1.13; Ta -2.30 -1.11 -0.11; Ta 0.35 -2.65 -0.13; Ta -1.40 0.42 2.30; Ta 1.23 -1.07 2.25; Ta -2.22 1.95 -0.13; Ta -1.41 0.44 -2.56; Ta 1.21 -1.08 -2.62; Ta 2.97 -1.06 -0.12; Ta 1.23 1.94 2.24; N -3.18 0.44 1.09; Ta 1.20 1.97 -2.62; Ta 0.36 3.48 -0.14"}}, "on the N site": {"solution energy, eV": {"against pure N": {"r²SCAN": 3.88, "PBEsol": 4.12, "RPBE": 3.16, "optB86b-vdW": 4.0}, "Ta-rich": {"r²SCAN": 0.79, "PBEsol": 0.95, "RPBE": 0.8, "optB86b-vdW": 0.9}, "N-rich": {"r²SCAN": 3.88, "PBEsol": 4.12, "RPBE": 3.16, "optB86b-vdW": 4.0}}, "agreement": "r²SCAN, PBEsol, RPBE and optB86b-vdW put its value against pure N from 3.16 to 4.12 eV, a spread of 25% of r²SCAN's value.", "in r²SCAN": {"guest's nearest atoms' distances, Å": {"Ta": [2.24, 2.24, 2.24, 2.24, 2.24, 2.24]}, "guest's Bader charge, e": 0.41, "guest's Bader volume, Å³": 5.2, "guest's moment, μB": 0.0, "relaxation volume, Å³": 5.8, "those distances in the perfect crystal, Å": {"Ta": [2.16, 2.16, 2.16, 2.16, 2.16, 2.16]}, "guest's distance from the site, Å": 0.0, "largest move of a host atom, Å": 0.12, "strain energy of the fixed cell, eV": 0.02, "atoms around the guest (x y z from it, Å)": "Ta -1.82 -0.08 1.31; Ta -0.84 1.62 -1.31; Ta 1.82 -0.08 -1.31; Ta 0.84 1.62 1.31; Ta -0.98 -1.54 -1.31; Ta 0.98 -1.54 1.31; N -2.68 -1.55 0.00; N 2.68 -1.55 0.00; N 0.00 3.09 0.00", "each Wyckoff site's energy over the lowest, with the quicker settings, eV": [["1a", 0.67], ["2d", 0.0]]}}, "added, as an interstitial": {"solution energy, eV": {"r²SCAN": 2.26, "PBEsol": 2.26, "RPBE": 2.19, "optB86b-vdW": 2.18}, "agreement": "r²SCAN, PBEsol, RPBE and optB86b-vdW put it from 2.18 to 2.26 eV, a spread of 4% of r²SCAN's value.", "in r²SCAN": {"form": "The guest lies off the sites, 2.14 Å from the nearest.", "guest's nearest atoms' distances, Å": {"Ta": [2.23, 2.23, 2.23, 2.23, 2.23, 2.23], "N": [2.57, 2.57]}, "guest's Bader charge, e": 0.53, "guest's Bader volume, Å³": 4.6, "guest's moment, μB": 0.0, "relaxation volume, Å³": 7.5, "atoms around the guest (x y z from it, Å)": "Ta 0.96 -1.54 -1.31; Ta -0.96 -1.54 1.31; Ta 1.81 -0.06 1.31; Ta 0.85 1.60 -1.31; Ta -1.81 -0.06 -1.31; Ta -0.85 1.60 1.31; N 0.00 0.00 -2.57; N 0.00 0.00 2.57; N 2.65 -1.53 0.00; N -2.65 -1.53 0.00; N 0.00 3.06 0.00", "strain energy of the fixed cell, eV": 0.04}}}, "compared": {"Ta-rich": {"lowest of these sites": {"r²SCAN": "N site", "PBEsol": "N site", "RPBE": "N site", "optB86b-vdW": "N site"}, "each route's highest saddle over the guest on its lowest site, eV": {"as an interstitial": {"r²SCAN": 3.84, "PBEsol": 3.62, "RPBE": 3.63, "optB86b-vdW": 3.5}, "by Ta vacancies": {"r²SCAN": 6.88, "PBEsol": 7.05, "RPBE": 6.12, "optB86b-vdW": 6.81}}, "lowest of these routes": {"r²SCAN": "as an interstitial", "PBEsol": "as an interstitial", "RPBE": "as an interstitial", "optB86b-vdW": "as an interstitial"}}, "N-rich": {"lowest of these sites": {"r²SCAN": "Ta site", "PBEsol": "Ta site", "RPBE": "Ta site", "optB86b-vdW": "Ta site"}, "each route's highest saddle over the guest on its lowest site, eV": {"as an interstitial": {"r²SCAN": 3.87, "PBEsol": 3.85, "RPBE": 3.55, "optB86b-vdW": 3.7}, "by Ta vacancies": {"r²SCAN": 3.83, "PBEsol": 4.11, "RPBE": 3.69, "optB86b-vdW": 3.92}}, "lowest of these routes": {"r²SCAN": "by Ta vacancies", "PBEsol": "as an interstitial", "RPBE": "as an interstitial", "optB86b-vdW": "as an interstitial"}}}, "run_times": ["r²SCAN relaxation of the perfect supercell, in our DFT code (108 atoms): 62 s on 16 vCPUs (AMD EPYC).", "r²SCAN single points at the full cutoff, on the fine mesh with a search for lower electronic states, and on the coarse mesh, in our DFT code (108 atoms): 356 s on 32 vCPUs (AMD EPYC).", "single points in PBEsol, RPBE, optB86b-vdW, in our DFT code (108 atoms): 112 s on 8 vCPUs (AMD EPYC).", "relaxations of a reference crystal or molecule in each functional, in our DFT code, 8 runs (1 to 9 atoms): 5 to 60 s each on 8 vCPUs (AMD EPYC).", "a search for single sites' forms with the learned potential PET-OMat-S 1.0, which only proposes structures, 2 runs (108 atoms): 100 to 105 s each on 4 vCPUs (AMD EPYC).", "r²SCAN relaxations of one site, in our DFT code, 2 runs (108 atoms): 195 to 358 s each on 8 vCPUs (AMD EPYC 9755).", "r²SCAN single points at the full cutoff, on the fine mesh with a search for lower electronic states, and on the coarse mesh, in our DFT code, 6 runs (108 to 109 atoms): 34 to 45 s each on one H100.", "single points in PBEsol, RPBE, optB86b-vdW, in our DFT code, 3 runs (108 to 109 atoms): 10 to 32 s each on one H100.", "a search for forms and paths with the learned potential PET-OMat-S 1.0, which only proposes structures, 2 runs (109 atoms): 975 to 1,506 s each on 8 vCPUs (AMD EPYC, Intel Xeon).", "a stretch of the search for the lowest path, which is many r²SCAN relaxations and elastic bands, in our DFT code (109 atoms): 170 s on one H100."]}